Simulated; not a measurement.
{"formula": "Rh7Si", "space_group": "Fm-3m", "property": "relaxed structure and formation energy", "method": {"name": "r²SCAN", "program": "dft", "known_error": "On alloys and other crystals with few anions or none in our tests, it missed measured formation enthalpies by 0.05 eV per atom and volumes by 1.5% on average. Its competing phases and elements may have used any of our builds. Put on one zero, their energies agreed within 0.13 meV per atom in nine of ten, but about one magnetic run in fifty ended in another state."}, "notes": ["A learned potential took the relaxation's first steps, and DFT finished it. No distortion of lower symmetry was looked for, except any that an order of spins or orbitals brings, so the crystal may be unstable against one.", "The hull is built from a list of measured and predicted phases of these elements, in the same method. Most of those were relaxed by a learned potential and then loosely by DFT, which in a few left the potential's cell as it was.", "In our tests the cohesive energies of 22 transition metals missed by 0.4 eV per atom on average, and a compound carries its elements' errors in proportion.", "The states at the Fermi level are averaged over about 0.1 eV.", "A label such as Rh1 counts that element's sites, in the structure's order.", "The formation energy is relative to fcc Rh and diamond Si.", "Our list of phases has no other structure of this formula, so none was compared."], "caution": "Some of these results are doubtful; see the notes after them.", "values": {"formation_energy_eV_per_atom": -0.209, "energy_above_hull_meV_per_atom": 72, "cohesive_energy_eV_per_atom": 5.55, "band_gap_eV": 0.0, "states_at_fermi_level_per_eV_per_atom": 0.82, "unenhanced_sommerfeld_coefficient_mJ_per_K2_per_mol_of_atoms": 1.94, "density_g_per_cm3": 11.5, "volume_Å3_per_atom": 13.5, "magnetic_order": "none", "list_of_orders": [{"order": "parallel spins", "energy_meV_per_magnetic_atom": -2.3}, {"order": "no moments", "energy_meV_per_magnetic_atom": 0}], "dimensions_of_bonding": 3, "is_polar": false, "nearest_neighbours_Å": {"Rh–Rh": 2.67, "Rh–Si": 2.67}, "neighbours": {"Rh1": "12 Rh at 2.67 Å [cuboctahedron]", "Rh2": "10 Rh at 2.67 Å and 2 Si at 2.67 Å [cuboctahedron]", "Si": "12 Rh at 2.67 Å [cuboctahedron]"}, "lowest_mixture_of_other_formulas": [{"formula": "Rh", "share_of_atoms": 0.625}, {"formula": "Rh2Si", "space_group": "Pnma", "share_of_atoms": 0.375, "formation_energy_eV_per_atom": -0.748, "structure_is_from": "the Materials Project"}], "energy_above_that_mixture_meV_per_atom": 72}, "structure": {"cell": {"a": 7.56}, "sites": [["Rh", "4a", 0, 0, 0], ["Rh", "24d", 0, 0.25, 0.25], ["Si", "4b", 0.5, 0.5, 0.5]], "relaxed_in": "r²SCAN", "before_relaxation": {"source": "a calculated one from the Alexandria database", "space_group": "Fm-3m", "cell": {"a": 7.633}, "sites": [["Rh", "4a", 0, 0, 0], ["Rh", "24d", 0, 0.25, 0.25], ["Si", "4b", 0.5, 0.5, 0.5]]}}, "notes_on_the_results": {"notes": ["This is the lowest state found from seven collinear starts. The list's distances and energies, per magnetic atom, are from rougher runs with fewer k-points, on the structure relaxed from parallel spins. With the two compared states relaxed and with the full k-points, the lowest of them loses its moments. The atoms that count as magnetic here are 1/7 of the Rh."]}, "run_times": {"relaxation_and_ground_state": ["The learned potential PET-MAD, first guess at the structure, which DFT may not use (8 atoms): 9 s on 4 vCPUs (Intel Xeon).", "r²SCAN single point, 17 runs: from 7 s (8 atoms, 8×8×8 k-mesh, light settings) to 44 s (16 atoms, 216 k-points, spin-polarised, light settings) on 4 vCPUs (Intel Xeon), summing to 4.3 min.", "r²SCAN single point, 2 runs (16 atoms, spin-polarised, light settings): 21 s (256 k-points) and 22 s (216 k-points) on 16 vCPUs (Intel Xeon).", "r²SCAN relaxation (8 atoms, 7×7×7 k-mesh, 5 steps): 10 s on 4 vCPUs (Intel Xeon).", "r²SCAN single point with band energies (8 atoms, 432 k-points, bands at 72 k-points): 9 s on 4 vCPUs (Intel Xeon).", "Together these used 30 vCPU-minutes."]}}